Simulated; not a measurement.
{"formula": "La3YO6", "space_group": "Ia-3", "property": "point defect", "of": {"defect": "Mg on Y's site"}, "method": {"name": "HSE06 supercell at one k-point, with the atoms relaxed from where r²SCAN left them after a search in PBEsol, and corrected for its size, with r²SCAN's changes of energy in a larger supercell of 160 atoms", "program": "VASP 6.6.1, with our DFT code for the band gap and the permittivities, and pydefect 0.10.1 for the correction", "known_error": "Only two deep acceptors' levels were checked, which were 0.06 and 0.13 eV deeper than measured; it binds localised holes less deeply than our study in r²SCAN, by up to 2 eV in the widest gaps; those tests had no larger supercell and no relaxation in the hybrid."}, "notes": ["This Mg has no valence electron left to give once the defect's charge is −1, so at +1 the further holes are on the host's atoms. Only the nearest neighbours are listed, so longer bonds may be left out.", "The remaining notes are on the crystal's structure and ground state.", "The gap in r²SCAN is typically 20 to 30% too narrow, by our tests."], "caution": "Some of these results are doubtful; see the notes after them.", "values": {"host_band_gap_eV": 4.53, "stable_charges": [2, 1, -1], "further_charges_may_be_stable": true, "transition_levels": [{"charges": "+2/+1", "above_valence_band_eV": 0.58, "below_conduction_band_eV": 3.96}, {"charges": "+1/-1", "above_valence_band_eV": 1.06, "below_conduction_band_eV": 3.47}]}, "structure": {"cell": {"a": 11.192}, "sites": [["La", "24d", 0.2815, 0, 0.25], ["Y", "8a", 0, 0, 0], ["O", "48e", 0.0954, 0.1343, 0.6266]], "relaxed_in": "r²SCAN", "starting_structure": "an ordered model of a disordered alloy, made by putting other elements into a structure from the Materials Project or the Crystallography Open Database and relaxing it with the learned potential PET-OMat"}, "ground_state": {"method": "r²SCAN", "program": "our DFT code", "energy_above_hull_meV_per_atom": 23, "magnetic_order": "none"}, "notes_on_the_results": {"notes": ["Charges from +3 to −1 were calculated, in a supercell of 80 atoms whose images lie 11.2 Å apart. There, at one mean-value k-point, away from Γ, VASP relaxed 18 defect structures with PBEsol, and then, with r²SCAN, the best at each charge that the defect held. A relaxation stops, often at its first step in the second functional, once it is predicted to gain under 4 meV more in the first or 8 meV in the second, and that gain is counted. One that runs out of steps may have up to 50 meV left. The size correction (after Kumagai and Oba) uses a static permittivity of 16.4.", "VASP then relaxed the perfect cell and five of the defect's structures in HSE06, on the same lattice. The perfect cell's atoms moved by up to 0.01 Å, which gained 0.02 eV, and the defect's structures were given the same moves beforehand. The valence-band top is the perfect cell's highest level, moved by r²SCAN's step from its k-point to the true top. The gap of 4.53 eV is HSE06's by our DFT code on r²SCAN's structure, plus the 0.01 eV by which relaxing widened it at the cell's k-point.", "With r²SCAN, VASP also relaxed the states that are stable or nearly so in a larger supercell, of 160 atoms whose images lie 15.8 Å apart, and corrected them likewise. That changed their energies by −0.01 eV at +1, −0.05 eV at 0 and +0.01 eV at −1. HSE06 wasn't run in that cell, and its energies at those charges are given the same changes.", "As the Fermi level rises through the gap, the defect's charge goes from +2 to +1, then −1. (+2/+1) lies 0.58 eV above the valence-band top and 3.96 eV below the conduction-band bottom. (+1/−1) lies 1.06 eV above the valence-band top and 3.47 eV below the conduction-band bottom. It takes more than one electron at once (negative U), and there the charge 0 lies 0.26 eV higher.", "Counting from the valence-band top, the study from r²SCAN's energies, in HSE06's gap of 4.52 eV on r²SCAN's structure, has (+1/0) unsettled at 0.85 eV; (0/−1) at 1.05 eV. That study's energy at a charge of 0 isn't plain r²SCAN's, whose self-interaction tends to spread a carrier. The trapped hole's energy is taken from its orbital, as calculated in the same structure without that carrier.", "At a charge of −1, it has 3 O at 2.11 Å, where Y had 6 O at 2.33 Å (of which 3 O are now 2.65 to 2.71 Å away), and lies 0.3 Å off the site. At a charge of +1, it has 5 O at 2.05 to 2.43 Å, where Y had 6 O at 2.33 Å (of which 1 O is now 2.57 Å away), and lies 0.4 Å off the site, and 2 O atoms have moved 0.7 to 0.8 Å towards the defect's site, and two O have formed a bond of 1.50 Å. At a charge of +2, with one unpaired electron and 91% of the atoms' spin on two O, it has 4 O at 1.96 to 2.10 Å, where Y had 6 O at 2.33 Å (of which 2 O are now 2.60 to 3.24 Å away), and lies 0.8 Å off the site, and one O atom has moved 1.4 Å towards the defect's site, and two O have formed a bond of 1.33 Å.", "At a charge of +3 the run of a structure that isn't among the stable ones in r²SCAN didn't finish soundly, and is left out.", "The defect's own relaxation in HSE06 gained 0.24 eV at +2, 0.06 eV at +1, 0.03 eV at 0 and 0.02 eV at −1. With self-interaction taken out, the study in r²SCAN traps a hole 1.05 eV from the valence-band top, at a charge of 0. Methods can differ by half an eV or more on such a carrier, even on one structure.", "The following capture's numbers are only for information, and aren't settled, since one of its two states isn't counted as stable. At a charge of 0 the defect can capture an electron from the conduction-band bottom, which frees 3.73 eV. The atoms then move, by 4.1 amu^½ Å in mass-weighted distance, and give 1.64 eV to phonons, so the emission peaks at 2.09 eV. Of that relaxation, 0.33 eV is the correction for the cell's size, mostly for the ions' polarisation beyond it. The motion and its forces are only those within the cell. By the forces that set off that motion, the phonons' mean energy is 49 meV, and so the Huang–Rhys factor is 34. That makes the band 0.66 eV wide at half its height in the cold, and 0.78 eV at 300 K. The two states' parabolas cross 0.67 eV up, which is the classical barrier to capture without light. Any error in HSE06's gap passes into these energies. This capture is at the level (0/−1), 0.81 eV above the valence-band top and 3.73 eV below the conduction-band bottom. That isn't among the levels above, since the state at a charge of 0 misses being stable by 0.26 eV where it comes nearest. In that state, with one unpaired electron and 93% of the atoms' spin on two O, it has 5 O at 2.09 to 2.23 Å, where Y had 6 O at 2.33 Å (of which 1 O is now 3.13 Å away), and lies 0.4 Å off the site.", "Much of the conduction-band bottom lies on La, whose 4f levels r²SCAN misplaces, so the defect's levels are less sure than usual.", "HSE06 often makes so wide a gap too narrow, by a few tenths of an eV or, in the widest, by over 2 eV, so levels may lie further from one edge or both than is given, and one just inside the true gap may be missed.", "The remaining notes are on the crystal's structure and ground state.", "Another structure of this formula, one built by analogy in space group R-3, lies 20 meV per atom below the crystal."]}, "run_times": {"this_property": ["Our DFT code, r²SCAN single point (40 atoms, 3×3×3 k-mesh): 16 s on 4 vCPUs (AMD EPYC).", "Our DFT code, HSE06 single point with band energies (40 atoms, 2×2×2 k-mesh, bands at 1 k-point): 2.9 min on 16 vCPUs (AMD EPYC).", "Our DFT code, r²SCAN single point with band energies (40 atoms, 3×3×3 k-mesh, bands at 4 k-points): 8 s on 16 vCPUs (AMD EPYC).", "Our DFT code, r²SCAN DFPT Γ-point phonons, permittivity and Born charges with their ground state (40 atoms, 3×3×3 k-mesh, further k-points of its own for the field's response): 2.1 min on 16 vCPUs (AMD EPYC).", "pydefect, finite-size charge corrections, 38 runs: 2 to 7 s each on 4 vCPUs, summing to 2.2 min.", "Its runs, timed or not, include those on the perfect crystal, and the semilocal search for the defect's structures."]}}